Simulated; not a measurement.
{"formula": "InSn2GeTe4", "space_group": "P2/m", "property": "relaxed structure and formation energy", "method": {"name": "r²SCAN+rVV10", "program": "dft"}, "notes": ["A learned potential took the relaxation's first steps, and DFT finished it. No distortion of lower symmetry was looked for, except any that an order of spins or orbitals brings, so the crystal may be unstable against one.", "The values with spin–orbit coupling rest on a further run, with no atom moved. All the others leave it out.", "The hull is built from a list of measured and predicted phases of these elements, in the same method. Most of those were relaxed by a learned potential and then loosely by DFT, which in a few left the potential's cell as it was.", "The states at the Fermi level are averaged over about 0.1 eV.", "A label such as Sn1 counts that element's sites, in the structure's order.", "The formation energy is relative to fcc In, grey Sn, diamond Ge and trigonal Te.", "Our list of phases has no other structure of this formula, so none was compared."], "structure": {"cell": {"a": 7.591, "b": 4.363, "c": 7.594, "beta": 109.3}, "sites": [["In", "1a", 0, 0, 0], ["Sn", "1e", 0.5, 0.5, 0], ["Sn", "1g", 0.5, 0, 0.5], ["Ge", "1f", 0, 0.5, 0.5], ["Te", "2m", 0.2385, 0, 0.74], ["Te", "2n", 0.2428, 0.5, 0.2533]], "relaxed_in": "r²SCAN+rVV10", "before_relaxation": {"source": "a calculated one from the Alexandria database", "space_group": "P2/m", "cell": {"a": 7.684, "b": 4.411, "c": 7.712, "beta": 109.23}, "sites": [["In", "1a", 0, 0, 0], ["Sn", "1e", 0.5, 0.5, 0], ["Sn", "1g", 0.5, 0, 0.5], ["Ge", "1f", 0, 0.5, 0.5], ["Te", "2m", 0.2379, 0, 0.7389], ["Te", "2n", 0.2428, 0.5, 0.2543]]}}, "values": {"formation_energy_eV_per_atom": -0.225, "energy_above_hull_meV_per_atom": 60, "cohesive_energy_eV_per_atom": 3.18, "band_gap_eV": 0.0, "states_at_fermi_level_per_eV_per_atom": 0.37, "unenhanced_sommerfeld_coefficient_mJ_per_K2_per_mol_of_atoms": 0.86, "density_g_per_cm3": 6.54, "volume_Å3_per_atom": 29.67, "magnetic_order": "none", "formation_energy_with_spin_orbit_eV_per_atom": -0.216, "band_gap_with_spin_orbit_eV": 0.0, "states_at_fermi_level_with_spin_orbit_per_eV_per_atom": 0.37, "dimensions_of_bonding": 3, "is_polar": false, "nearest_neighbours_Å": {"Ge–Te": 3.03, "In–Te": 3.08, "Sn–Te": 3.11}, "neighbours": {"In": "6 Te (4 at 3.08 and 2 at 3.09 Å) [InTe₆ octahedron]", "Sn1": "6 Te at 3.16 Å [SnTe₆ octahedron]", "Sn2": "6 Te at 3.11 Å [SnTe₆ octahedron]", "Ge": "6 Te at 3.03 Å [GeTe₆ octahedron]", "Te1": "2 Ge at 3.03 Å, 1 In at 3.09 Å and 3 Sn (1 at 3.11 and 2 at 3.16 Å)", "Te2": "1 Ge at 3.03 Å, 2 In at 3.08 Å and 3 Sn (2 at 3.11 and 1 at 3.16 Å)"}, "lowest_mixture_of_other_formulas": [{"formula": "SnTe", "space_group": "Fm-3m", "share_of_atoms": 0.5, "formation_energy_eV_per_atom": -0.283, "structure_is_from": "the Materials Project"}, {"formula": "In2Te3", "space_group": "Cc", "share_of_atoms": 0.208, "formation_energy_eV_per_atom": -0.42, "structure_is_from": "our own calculations"}, {"formula": "InGeTe3", "space_group": "P-31m", "share_of_atoms": 0.208, "formation_energy_eV_per_atom": -0.266, "structure_is_by_analogy": true}, {"formula": "Ge", "share_of_atoms": 0.083}], "energy_above_that_mixture_meV_per_atom": 60}, "notes_on_the_results": {"notes": ["Through its 6 Te, In shares edges with 2 In, 6 Sn and 4 Ge, and corners with 6 Sn. Through its 6 Te, Sn1 shares edges with 4 In, 6 Sn and 2 Ge, and corners with 6 Ge. Through its 6 Te, Sn2 shares edges with 2 In, 6 Sn and 4 Ge, and corners with 6 In. Through its 6 Te, Ge shares edges with 4 In, 6 Sn and 2 Ge, and corners with 6 Sn.", "No moments survive from a start with parallel spins."], "on_the_method": {"known_error": "On compounds with a large volume per atom in our tests, it missed measured formation enthalpies by 0.06 eV per atom and volumes by 1.7% on average. Its competing phases and elements may have used any of our builds. Put on one zero, their energies agreed within 0.13 meV per atom in nine of ten, but about one magnetic run in fifty ended in another state."}}, "run_times": {"relaxation_and_ground_state": ["The learned potential PET-MAD, first guess at the structure, which DFT may not use (8 atoms): 14 s on 4 vCPUs (AMD EPYC).", "r²SCAN+rVV10 single point, 2 runs (8 atoms): 16 s (36 k-points, spin-polarised) and 17 s (128 k-points, light settings) on 4 vCPUs (AMD EPYC).", "r²SCAN+rVV10 single point, 2 runs (8 atoms): 7 s (128 k-points, spin-polarised, light settings) and 11 s (384 k-points) on 16 vCPUs (AMD EPYC).", "r²SCAN+rVV10 relaxation (8 atoms, 144 k-points, 6 steps): 17 s on 16 vCPUs (AMD EPYC).", "r²SCAN+rVV10 single point with band energies (8 atoms, 210 k-points, bands at 269 k-points): 14 s on 16 vCPUs (AMD EPYC).", "r²SCAN+rVV10 single point with density of states (8 atoms, 80 k-points, 640-point k-mesh for the density of states): 11 s on 16 vCPUs (AMD EPYC).", "r²SCAN+rVV10+SOC single point with density of states (8 atoms, 80 k-points, 640-point k-mesh for the density of states): 41 s on 16 vCPUs (AMD EPYC).", "Together these used 30 vCPU-minutes."]}}